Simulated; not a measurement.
{"formula": "PbSe", "space_group": "Fm-3m", "property": "point defect", "of": {"defect": "Li on Pb's site"}, "method": {"name": "HSE06 supercell at one k-point, with the atoms relaxed from where r²SCAN+rVV10 left them after a search in PBEsol, and corrected for its size, with r²SCAN+rVV10's changes of energy in a larger supercell of 128 atoms", "program": "VASP 6.6.1, with our DFT code for the band gap and the permittivities, and pydefect 0.10.1 for the correction", "known_error": "Only two deep acceptors' levels were checked, which were 0.06 and 0.13 eV deeper than measured; those tests had no larger supercell and no relaxation in the hybrid."}, "notes": ["Charges from +1 to −1 were calculated, in a supercell of 54 atoms whose images lie 13.0 Å apart. There, at one mean-value k-point, away from Γ, VASP relaxed eight defect structures with PBEsol, and then, with r²SCAN+rVV10, the best at each charge that the defect held. A relaxation stops, often at its first step in the second functional, once it is predicted to gain under 4 meV more in the first or 8 meV in the second, and that gain is counted. One that runs out of steps may have up to 50 meV left. The size correction (after Kumagai and Oba) uses a static permittivity of over 200.", "A shallow level's depth isn't the hybrid's own, since the model takes its mass and permittivity from the study in r²SCAN.", "The remaining notes are on the crystal's structure and ground state.", "Without spin–orbit coupling, the gap in r²SCAN+rVV10 of a compound of Pb, Bi or Po can be far wider than the real one, as it is in PbTe and Bi₂Te₃.", "With spin–orbit coupling a gap in r²SCAN+rVV10 is usually too narrow, so it needn't be nearer the real one than the gap without."], "caution": "Some of these results are doubtful; see the notes after them.", "structure": {"cell": {"a": 6.14}, "sites": [["Pb", "4a", 0, 0, 0], ["Se", "4b", 0.5, 0.5, 0.5]], "relaxed_in": "r²SCAN+rVV10", "starting_structure": "a measured one from the Crystallography Open Database"}, "values": {"host_band_gap_eV": 0.72, "stable_charges": [0, -1], "transition_levels": [{"charges": "0/-1", "above_valence_band_eV": 0.0, "below_conduction_band_eV": 0.72, "kind": "shallow acceptor"}]}, "ground_state": {"method": "r²SCAN+rVV10", "program": "our DFT code", "energy_above_hull_meV_per_atom": 0, "magnetic_order": "none"}, "notes_on_the_results": {"notes": ["VASP then relaxed the perfect cell and three of the defect's structures in HSE06, on the same lattice but without dispersion forces. The perfect cell's atoms hardly moved. The valence-band top is the perfect cell's highest level, moved by r²SCAN's step from its k-point to the true top, and the gap of 0.7 eV is HSE06's by our DFT code. Spin–orbit coupling is left out, and may narrow that gap by up to about 1 eV.", "With r²SCAN+rVV10, VASP also relaxed the states that are stable or nearly so in a larger supercell, of 128 atoms whose images lie 17.4 Å apart, and corrected them likewise. That changed their energies by +0.09 eV at −1. HSE06 wasn't run in that cell, and its energies at those charges are given the same changes.", "As the Fermi level rises through the gap, the defect's charge goes from 0 to −1. (0/−1) is shallow: no deeper state of its hole was found, and a hydrogen-like model with a calculated band mass of 0.15 free-electron masses binds it by under 0.01 eV. No positive state was found to be stable in the gap (though the crossing (+1/−1) lies only 0.38 eV inside the valence band).", "Counting from the valence-band top, the study from r²SCAN+rVV10's energies, in the same gap, has (0/−1) shallow, under 0.01 eV from the valence-band top by a hydrogen-like model.", "At a charge of −1, it has 6 Se at 2.94 to 3.04 Å, where Pb had 6 Se at 3.07 Å.", "At a charge of +1 it can rearrange, but the best such structure that was found misses being stable by 0.76 eV where it comes nearest: it has 6 Se at 2.70 to 3.20 Å, where Pb had 6 Se at 3.07 Å, and lies 0.6 Å off the site, and 2 Se atoms have moved 1.0 Å towards the defect's site.", "In HSE06 some of the charge is in a band at a charge of 0, so that state is left out.", "The defect's own relaxation in HSE06 gained 0.02 eV at +1 and 0.00 eV at −1.", "These further numbers aren't settled. A state at a charge of 0 isn't counted, since some of the charge is in a band. If it is counted, then by HSE06's own states, at +1, 0 and −1, (0/−1) lies 0.13 eV inside the valence band. The energy of so spread a hole depends on the cell. At its one k-point, the perfect crystal's highest filled level lies 0.34 eV below the valence-band top, and the hole gains up to 0.08 eV by exchange with itself.", "Places off the site weren't searched at a charge of −1, and so small an ion may lie lower at one. Only the nearest neighbours are listed, so longer bonds may be left out.", "The remaining notes are on the crystal's structure and ground state.", "An estimate puts this formula's other structure higher. It rests on a stored DFT result in our DFT code's r²SCAN+rVV10."]}, "run_times": {"this_property": ["Our DFT code, r²SCAN single point, 2 runs (2 atoms): 3 s (6×6×6 k-mesh) and 5 s (9×9×9 k-mesh) on 4 vCPUs.", "Our DFT code, r²SCAN single point with band energies, 3 runs (2 atoms, 7×7×7 k-mesh): from 3 s (bands at 3 k-points) to 5 s (bands at 4 k-points) on 4 vCPUs, summing to 13 s.", "Our DFT code, HSE06 single point (2 atoms, 6×6×6 k-mesh): 5 s on 16 vCPUs (AMD EPYC).", "Our DFT code, r²SCAN DFPT Γ-point phonons, permittivity and Born charges with their ground state (2 atoms, 9×9×9 k-mesh, 9×9×9 k-mesh for the density and further k-points of its own for the field's response): 30 s on 4 vCPUs (Intel Xeon).", "Our DFT code, r²SCAN DFPT Γ-point phonons with their ground state (2 atoms, 14×14×14 k-mesh): 6 s on 16 vCPUs (AMD EPYC).", "pydefect, finite-size charge corrections, 10 runs: 1 to 2 s each on 4 vCPUs, summing to 17 s.", "Its runs, timed or not, include those on the perfect crystal, and the semilocal search for the defect's structures."]}}